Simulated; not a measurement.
{"stack_from_the_bottom_up": "Mo(110) | Al3Y(0001)", "subject": "The electrical resistance and the adhesion of a clean, sharp join of two conductors, as at the floor of a via in a chip's wiring.", "series": ["Sharp joins with Mo(110) (what changes is the other conductor, and with it the match of the lattices)", "Sharp joins with Al3Y(0001) (what changes is the other conductor, and with it the match of the lattices)"], "method": {"structure": "Plane-wave PAW r²SCAN in our DFT code, at 0 K, with a smooth cutoff centred on 450 eV and no spin–orbit coupling. The slab has 180 atoms and 139 Å², with vacuum beyond it and a dipole correction. Its crystals share one plane lattice, at which each bulk was relaxed along the normal. Each lead's outer planes keep that bulk's spacing, and the upper ones move as one block. The rest was relaxed with 6 k-points in the plane and 0.2 eV of Gaussian smearing, without spin.", "search": "The learned potentials PET-MAD-XS and PET-MAD proposed forms, in 405 relaxations and short anneals. Those varied each crystal's translation and twin, and the number of each lead's atoms at its face (by whole formula units), which come from or go to its bulk. 2 of 2 independent searches ended within 0.01 J/m² of PET-MAD's lowest. r²SCAN relaxed 7 forms, and the lowest that kept both leads' crystals whole is given. The faces, their terminations and orientation, and the repeat were chosen, and not searched. The interfaces were kept sharp, so mixing and reaction weren't tried.", "resistance": "Landauer transmission at zero bias between two semi-infinite perfect crystals, from plane-wave PAW DFT in our DFT code, in r²SCAN, PBEsol and LAK (the meta-GGA of Lebeda, Aschebrock and Kümmel), all on one structure. The junction's potential comes from a slab of 376 atoms, with about 15 Å or more of each crystal, k-points that span 38 Å or more, a Gaussian smearing of 0.1 eV and no search for lower electronic states. Each crystal's potential comes from a bulk run of its own. The plane waves fade out smoothly around 450 eV in r²SCAN, 300 eV in PBEsol and 570 eV in LAK. The conductance per area, G, is averaged over the electrons' energies at 300 K, with the atoms at rest, and is summed over 42 inequivalent k-points in r²SCAN, on a fixed mesh of 10×8. With G₁ and G₂ the perfect crystals' ballistic conductances, the specific resistance is 1/G − (1/G₁ + 1/G₂)/2, a formula that takes the arriving electrons' directions to be randomised. 1 fΩ m² is 10⁻¹⁵ Ω m².", "adhesion": "The work of adhesion parts two materials. A bare lead is left with a perfect, pure face, for which any atoms come from or go to its bulk. Each half keeps the stack's plane lattice, and was shaken and relaxed by r²SCAN, with no search for reconstructions. The energies are single points with 12 k-points and 0.15 eV of smearing, extrapolated to none, each with a search for lower electronic states, which tries other magnetic orders in r²SCAN only. PBEsol and RPBE use r²SCAN's structures, scaled evenly to their own mean volume of the two leads."}, "checks_and_errors": {"resistance": "This method missed its lab check. On sharp joins of 27 pairs of elemental metals, the main method differed from the resistances measured in cold, mostly sputtered multilayers by a factor of 1.8 on average, with 16 too high, and several off by over threefold. A magnet counted by a quarter of the sum of its two spins' resistances. Without the 4 pairs that mix most in those samples the mean factor was 1.6. Where two pairs' measurements differ by over 75%, it ordered them rightly 83% of the time. Through a layer of h-BN it was many orders of magnitude under the one measurement, whose transferred sheet may not have been in clean contact. We found no usable measurement for a conducting liner, a residue or a compound's join. As a second code, SIESTA with TBtrans repeated 88 of our smaller junctions in PBEsol, on the same structures and by the same formula. Of those, 53 had a liner or residue, and 81 were drawn at random. It gave no result on 2 more. It hadn't finished 2 more. Our DFT code's whole resistance differed from SIESTA's by a median 1.9%, and by at most 17%.", "adhesion": "Works of adhesion missed our lab check, on 12 similar pairs, nearly all with Cu. Clean cells at 0 K differed from the measurements, most of which were made hot, by 99% of their size on average (10 too high).", "our_tests_of_these_stacks": "In 12 stacks, longer leads with refined k-points moved the resistance by under 4%, but by 9% through graphene. In eight, denser k-points moved the work by under 1%. Relaxing 4 Å more of each lead moved the work by up to 3%, and the resistance by up to 4% in six joins and by 5, 9 and 21% through three crystalline films. In 12 joins drawn at random, a search of twice the effort from another seed found a form over 0.01 J/m² lower once, by 0.02 J/m². Another orientation can change both values far more. ", "limits": "A real join is often rough, mixed or contaminated. A small repeat has no widely spaced misfit dislocations, and fixes the crystals' orientation and strain."}, "layers_in_r²SCAN": {"lower Mo": {"crystal": "bcc", "surface_cells": 20, "principal_strains_in_the_plane_percent": [1.3, -2.3], "strain_along_the_normal_percent": 0.2}, "upper Al3Y": {"crystal": "D019", "surface_cells": 4, "principal_strains_in_the_plane_percent": [2.4, -1.3], "strain_along_the_normal_percent": -0.3, "least_angle_between_its_closest_rows_and_those_of_the_crystal_below_deg": 24}, "atoms_added_to_the_lower_and_the_upper_lead's_perfect_face": [0, 0]}, "resistance": {"by_method": {"r²SCAN": {"specific_resistance_fOhm_m2": 1.99, "conductance_per_fOhm_m2": 0.3009, "perfect_crystal's_ballistic_conductance_per_fOhm_m2": {"lower Mo": 1.18, "upper Al3Y": 0.55}, "percent_of_channels_reflected": {"lower Mo": 74.5, "upper Al3Y": 45.3}, "percent_that_must_reflect_for_want_of_a_channel_at_the_same_wavevector_of_this_cell": {"lower Mo": 53.0, "upper Al3Y": 0.0}, "change_in_the_resistance_on_every_other_k_point_percent": -1.4}, "PBEsol": {"specific_resistance_fOhm_m2": 1.91, "conductance_per_fOhm_m2": 0.3095, "perfect_crystal's_ballistic_conductance_per_fOhm_m2": {"lower Mo": 1.22, "upper Al3Y": 0.551}, "percent_of_channels_reflected": {"lower Mo": 74.7, "upper Al3Y": 43.8}, "percent_that_must_reflect_for_want_of_a_channel_at_the_same_wavevector_of_this_cell": {"lower Mo": 55.0, "upper Al3Y": 0.0}, "change_in_the_resistance_on_every_other_k_point_percent": -1.0}, "LAK": {"specific_resistance_fOhm_m2": 2.08, "conductance_per_fOhm_m2": 0.2916, "perfect_crystal's_ballistic_conductance_per_fOhm_m2": {"lower Mo": 1.13, "upper Al3Y": 0.549}, "percent_of_channels_reflected": {"lower Mo": 74.2, "upper Al3Y": 46.9}, "percent_that_must_reflect_for_want_of_a_channel_at_the_same_wavevector_of_this_cell": {"lower Mo": 52.0, "upper Al3Y": 0.0}, "change_in_the_resistance_on_every_other_k_point_percent": -1.9}}, "range_across_methods_as_percent_of_their_mean": 8.2, "what_it_adds_to_a_via_of_10_by_10_nm_in_r²SCAN_ohm": 19.9, "specific_resistance_if_the_join_scattered_every_electron_at_random_from_r²SCAN's_leads_fOhm_m2": 1.33}, "adhesion": {"lower Mo | upper Al3Y": {"work_of_adhesion_J_m2": {"r²SCAN": 3.27, "PBEsol": 3.42, "RPBE": 2.8}, "work_functions_of_the_parted_faces_in_r²SCAN_eV": {"lower half": 4.55, "upper half": 3.74}}}, "other_low_forms": [{"r²SCAN_energy_over_the_given_form_J_m2": 0.024, "r²SCAN_specific_resistance_fOhm_m2": 1.93}], "with_copper_for_comparison": {"Cu(111) | Mo(110)": {"specific_resistance_fOhm_m2": {"r²SCAN": 1.46, "PBEsol": 1.39, "LAK": 1.53}, "work_of_adhesion_J_m2": {"r²SCAN": 3.58, "PBEsol": 3.82, "RPBE": 2.85}}, "Cu(111) | Al3Y(0001)": {"specific_resistance_fOhm_m2": {"r²SCAN": 1.12, "PBEsol": 1.12, "LAK": 1.13}, "work_of_adhesion_J_m2": {"r²SCAN": 2.58, "PBEsol": 2.74, "RPBE": 2.01}}}, "bonds_and_charges_in_r²SCAN": {"lower Mo | upper Al3Y": {"spacing_of_the_two_first_layers_A": 2.33, "their_ranges_of_heights_A": [0.35, 0.65], "pairs_of_the_two_materials": {"Mo-Al": {"shortest_A": 2.52, "within_3.19_A": {"per_nm2": 25.2, "mean_A": 2.81}}, "Mo-Y": {"shortest_A": 2.8, "within_3.48_A": {"per_nm2": 7.9, "mean_A": 3.11}}}, "atoms_at_the_interface": {"lower Mo": {"Mo": {"atoms": 20}}, "upper Al3Y": {"Y": {"atoms": 4}, "Al": {"atoms": 12}}}}, "the leads' deeper relaxed planes": {"lower Mo": {"Mo": {"atoms": 40}}, "upper Al3Y": {"Y": {"atoms": 8}, "Al": {"atoms": 24}}}}, "structure": {"about": "The relaxed slab. Its first 40 atoms and its next 32 are perfect crystal, which the lower and the upper lead continue.", "cell_A": [[10.9125, 0.0, 0.0], [0.4548, 12.7306, 0.0], [0.0, 0.0, 34.0]], "atoms_A": [["Mo", 3.456, 5.092, 8.733], ["Mo", 2.455, 7.638, 8.733], ["Mo", 1.455, 10.184, 8.733], ["Mo", 0.0, 0.0, 8.733], ["Mo", 9.912, 2.546, 8.733], ["Mo", 8.912, 5.092, 8.733], ["Mo", 7.912, 7.638, 8.733], ["Mo", 6.911, 10.184, 8.733], ["Mo", 5.456, 0.0, 8.733], ["Mo", 4.456, 2.546, 8.733], ["Mo", 6.184, 5.092, 8.733], ["Mo", 5.183, 7.638, 8.733], ["Mo", 4.183, 10.184, 8.733], ["Mo", 2.728, 0.0, 8.733], ["Mo", 1.728, 2.546, 8.733], ["Mo", 0.728, 5.092, 8.733], ["Mo", 10.64, 7.638, 8.733], ["Mo", 9.639, 10.184, 8.733], ["Mo", 8.184, 0.0, 8.733], ["Mo", 7.184, 2.546, 8.733], ["Mo", 4.32, 6.365, 6.5], ["Mo", 3.319, 8.911, 6.5], ["Mo", 2.319, 11.458, 6.5], ["Mo", 0.864, 1.273, 6.5], ["Mo", 10.776, 3.819, 6.5], ["Mo", 9.776, 6.365, 6.5], ["Mo", 8.776, 8.911, 6.5], ["Mo", 7.775, 11.458, 6.5], ["Mo", 6.32, 1.273, 6.5], ["Mo", 5.32, 3.819, 6.5], ["Mo", 7.048, 6.365, 6.5], ["Mo", 6.047, 8.911, 6.5], ["Mo", 5.047, 11.458, 6.5], ["Mo", 3.592, 1.273, 6.5], ["Mo", 2.592, 3.819, 6.5], ["Mo", 1.591, 6.365, 6.5], ["Mo", 0.591, 8.911, 6.5], ["Mo", 10.503, 11.458, 6.5], ["Mo", 9.048, 1.273, 6.5], ["Mo", 8.048, 3.819, 6.5], ["Y", 3.79, 0.424, 24.746], ["Y", 9.587, 9.972, 24.746], ["Y", 4.017, 6.79, 24.746], ["Y", 9.359, 3.607, 24.746], ["Al", 6.735, 11.256, 24.746], ["Al", 1.165, 8.073, 24.746], ["Al", 6.508, 4.891, 24.746], ["Al", 0.938, 1.708, 24.746], ["Al", 9.451, 0.396, 24.746], ["Al", 4.336, 9.944, 24.746], ["Al", 9.679, 6.762, 24.746], ["Al", 4.109, 3.579, 24.746], ["Al", 6.473, 2.155, 24.746], ["Al", 1.358, 11.703, 24.746], ["Al", 6.701, 8.52, 24.746], ["Al", 1.131, 5.338, 24.746], ["Y", 7.381, 0.301, 27.025], ["Y", 2.266, 9.849, 27.025], ["Y", 7.609, 6.666, 27.025], ["Y", 2.039, 3.484, 27.025], ["Al", 4.891, 2.2, 27.025], ["Al", 10.688, 11.748, 27.025], ["Al", 5.118, 8.565, 27.025], ["Al", 10.46, 5.383, 27.025], ["Al", 1.72, 0.329, 27.025], ["Al", 7.517, 9.877, 27.025], ["Al", 1.947, 6.694, 27.025], ["Al", 7.29, 3.512, 27.025], ["Al", 5.152, 11.301, 27.025], ["Al", 10.495, 8.118, 27.025], ["Al", 4.925, 4.936, 27.025], ["Al", 10.267, 1.753, 27.025], ["Mo", 0.889, 1.335, 15.471], ["Mo", 10.827, 3.81, 15.352], ["Mo", 9.72, 6.383, 15.385], ["Mo", 8.733, 8.839, 15.414], ["Mo", 7.751, 11.396, 15.395], ["Mo", 6.361, 1.292, 15.44], ["Mo", 5.369, 3.815, 15.596], ["Mo", 4.274, 6.366, 15.521], ["Mo", 3.276, 8.882, 15.433], ["Mo", 2.331, 11.507, 15.395], ["Mo", 3.623, 1.323, 15.402], ["Mo", 2.655, 3.889, 15.255], ["Mo", 1.49, 6.336, 15.464], ["Mo", 0.581, 8.927, 15.378], ["Mo", 10.519, 11.479, 15.264], ["Mo", 9.05, 1.245, 15.39], ["Mo", 8.138, 3.84, 15.423], ["Mo", 6.983, 6.3, 15.246], ["Mo", 6.024, 8.87, 15.432], ["Mo", 5.04, 11.452, 15.574], ["Mo", 1.737, 2.535, 13.189], ["Mo", 0.715, 5.111, 13.166], ["Mo", 10.629, 7.644, 13.19], ["Mo", 9.633, 10.178, 13.16], ["Mo", 8.169, 0.0, 13.179], ["Mo", 7.184, 2.543, 13.229], ["Mo", 6.179, 5.086, 13.212], ["Mo", 5.15, 7.647, 13.193], ["Mo", 4.189, 10.199, 13.252], ["Mo", 2.738, -0.001, 13.234], ["Mo", 4.49, 2.539, 13.2], ["Mo", 3.461, 5.096, 13.222], ["Mo", 2.454, 7.641, 13.216], ["Mo", 1.469, 10.18, 13.177], ["Mo", 0.01, 0.013, 13.163], ["Mo", 9.924, 2.535, 13.187], ["Mo", 8.924, 5.074, 13.166], ["Mo", 7.899, 7.642, 13.18], ["Mo", 6.901, 10.186, 13.23], ["Mo", 5.45, -0.012, 13.246], ["Mo", 2.599, 3.814, 10.962], ["Mo", 1.595, 6.365, 10.971], ["Mo", 0.597, 8.91, 10.966], ["Mo", 10.505, 11.459, 10.963], ["Mo", 9.04, 1.274, 10.966], ["Mo", 8.045, 3.817, 10.969], ["Mo", 7.04, 6.368, 10.96], ["Mo", 6.039, 8.921, 10.973], ["Mo", 5.046, 11.457, 10.989], ["Mo", 3.6, 1.265, 10.974], ["Mo", 5.318, 3.815, 10.967], ["Mo", 4.321, 6.369, 10.966], ["Mo", 3.319, 8.911, 10.971], ["Mo", 2.33, 11.451, 10.973], ["Mo", 0.873, 1.268, 10.963], ["Mo", 10.782, 3.813, 10.96], ["Mo", 9.772, 6.369, 10.958], ["Mo", 8.768, 8.915, 10.96], ["Mo", 7.765, 11.464, 10.973], ["Mo", 6.318, 1.271, 10.971], ["Y", 7.56, 0.214, 18.007], ["Y", 2.074, 9.938, 17.99], ["Y", 7.618, 6.731, 17.95], ["Y", 2.02, 3.383, 17.932], ["Al", 4.831, 2.03, 17.73], ["Al", 11.2, 12.586, 17.579], ["Al", 4.818, 8.23, 17.72], ["Al", 10.374, 5.131, 17.687], ["Al", 2.505, 0.24, 17.574], ["Al", 9.747, 10.316, 17.358], ["Al", 2.439, 6.799, 17.797], ["Al", 7.2, 3.409, 17.811], ["Al", 7.112, 9.939, 17.659], ["Al", 10.56, 7.817, 17.619], ["Al", 4.818, 5.079, 17.891], ["Al", 9.96, 2.451, 17.536], ["Y", 3.826, 0.427, 20.268], ["Y", 9.567, 9.91, 20.227], ["Y", 4.03, 6.777, 20.315], ["Y", 9.332, 3.609, 20.242], ["Al", 6.698, 11.208, 20.201], ["Al", 1.176, 7.999, 20.162], ["Al", 6.485, 4.871, 20.159], ["Al", 0.951, 1.718, 20.168], ["Al", 9.546, 0.435, 20.211], ["Al", 4.315, 9.95, 20.181], ["Al", 9.737, 6.701, 20.123], ["Al", 4.113, 3.568, 20.166], ["Al", 6.445, 2.141, 20.147], ["Al", 1.415, 11.797, 20.184], ["Al", 6.627, 8.524, 20.151], ["Al", 1.156, 5.325, 20.147], ["Y", 7.395, 0.304, 22.451], ["Y", 2.25, 9.84, 22.464], ["Y", 7.618, 6.661, 22.443], ["Y", 2.051, 3.491, 22.486], ["Al", 4.899, 2.199, 22.471], ["Al", 10.698, 11.749, 22.466], ["Al", 5.115, 8.58, 22.474], ["Al", 10.471, 5.371, 22.456], ["Al", 1.728, 0.335, 22.471], ["Al", 7.518, 9.862, 22.457], ["Al", 1.923, 6.672, 22.486], ["Al", 7.277, 3.503, 22.476], ["Al", 5.139, 11.291, 22.495], ["Al", 10.49, 8.089, 22.466], ["Al", 4.936, 4.905, 22.489], ["Al", 10.288, 1.757, 22.473]]}, "run_times": ["r²SCAN relaxation of a bulk crystal, in our DFT code (1 atoms): 4 s on 8 vCPUs (AMD EPYC).", "r²SCAN relaxation of a bulk crystal, in our DFT code (8 atoms): 12 s on 16 vCPUs (AMD EPYC).", "r²SCAN relaxation of the bulk crystals on their common plane lattice, in our DFT code (8 atoms): 64 s on 16 vCPUs (Intel Xeon).", "search for the stack's forms with the learned potentials PET-MAD-XS and PET-MAD, 2 runs (180 atoms): 656 to 1,189 s each on 16 vCPUs (AMD EPYC).", "r²SCAN relaxation of the stack, in our DFT code, 7 runs (178 to 184 atoms): 332 to 776 s each on 32 vCPUs (AMD EPYC, Intel Xeon).", "r²SCAN single point of a strained bulk crystal, in our DFT code, 2 runs (1 to 8 atoms): 80 to 141 s each on 16 vCPUs (AMD EPYC, Intel Xeon).", "r²SCAN single point, in our DFT code, 3 runs (100 to 180 atoms): 58 to 91 s each on one H100.", "r²SCAN relaxation of one of the parted halves, in our DFT code, 2 runs (80 to 100 atoms): 51 to 175 s each on 16 vCPUs (AMD EPYC, Intel Xeon).", "r²SCAN single point, in our DFT code, in which at least one calculation stopped for want of memory: 1,282 s on 16 vCPUs (Intel Xeon).", "PBEsol relaxation of a bulk crystal, in our DFT code (1 atoms): 6 s on 8 vCPUs (AMD EPYC).", "PBEsol relaxation of a bulk crystal, in our DFT code (8 atoms): 8 s on 16 vCPUs (AMD EPYC).", "PBEsol single point, in our DFT code, 2 runs (80 to 100 atoms): 290 to 1,348 s each on 16 vCPUs (Intel Xeon).", "RPBE relaxation of a bulk crystal, in our DFT code (1 atoms): 6 s on 8 vCPUs (AMD EPYC).", "RPBE relaxation of a bulk crystal, in our DFT code (8 atoms): 30 s on 16 vCPUs (Intel Xeon).", "RPBE single point, in our DFT code, 2 runs (80 to 100 atoms): 264 to 990 s each on 16 vCPUs (AMD EPYC).", "r²SCAN single point, in our DFT code (80 atoms): 394 s on 16 vCPUs (AMD EPYC).", "PBEsol single point, in our DFT code (180 atoms): 37 s on one H100.", "RPBE single point, in our DFT code (180 atoms): 44 s on one H100.", "r²SCAN transmission in our DFT code, 2 runs (376 atoms): 263 to 275 s each on one H100.", "PBEsol transmission in our DFT code (376 atoms): 195 s on one H100.", "LAK transmission in our DFT code (376 atoms): 776 s on one H100."]}